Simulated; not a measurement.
{"formula": "Rh2VAl", "space_group": "I4/mmm", "property": "relaxed structure and formation energy", "method": {"name": "r²SCAN", "program": "dft", "known_error": "On magnetic metals in our tests, it missed measured formation enthalpies by 0.08 eV per atom and volumes by 2% on average. Its competing phases and elements may have used any of our builds. Put on one zero, their energies agreed within 0.13 meV per atom in nine of ten, but about one magnetic run in fifty ended in another state."}, "notes": ["A learned potential took the relaxation's first steps, and DFT finished it. No distortion of lower symmetry was looked for, except any that an order of spins or orbitals brings, so the crystal may be unstable against one.", "The hull is built from a list of measured and predicted phases of these elements, in the same method. Most of those were relaxed by a learned potential and then loosely by DFT, which in a few left the potential's cell as it was.", "In our tests the cohesive energies of 22 transition metals missed by 0.4 eV per atom on average, and a compound carries its elements' errors in proportion.", "The states at the Fermi level are averaged over about 0.1 eV.", "The formation energy is relative to fcc Rh, bcc V and fcc Al.", "r²SCAN can give a metal moments that are too large, or that the real one lacks, and can choose the wrong order."], "structure": {"cell": {"a": 4.031, "c": 6.68}, "sites": [["Rh", "4d", 0, 0.5, 0.25], ["V", "2a", 0, 0, 0], ["Al", "2b", 0, 0, 0.5]], "relaxed_in": "r²SCAN", "before_relaxation": {"source": "a calculated one from the Alexandria database", "space_group": "I4/mmm", "cell": {"a": 4.002, "c": 6.901}, "sites": [["Rh", "4d", 0, 0.5, 0.25], ["V", "2a", 0, 0, 0], ["Al", "2b", 0, 0, 0.5]]}}, "values": {"formation_energy_eV_per_atom": -0.758, "energy_above_hull_meV_per_atom": 46, "cohesive_energy_eV_per_atom": 5.54, "band_gap_eV": 0.0, "states_at_fermi_level_per_eV_per_atom": 0.45, "unenhanced_sommerfeld_coefficient_mJ_per_K2_per_mol_of_atoms": 1.06, "density_g_per_cm3": 8.68, "volume_Å3_per_atom": 13.57, "magnetic_order": "ferromagnetic", "kind_of_order_is_decided_in_this_method": true, "net_moment_μB_per_formula_unit": 1.07, "dimensions_of_bonding": 3, "is_polar": false, "nearest_neighbours_Å": {"Rh–Al": 2.62, "Rh–V": 2.62}, "neighbours": {"Rh": "4 V at 2.62 Å, 4 Al at 2.62 Å and 4 Rh at 2.85 Å [cuboctahedron]", "V": "8 Rh at 2.62 Å and 4 Al at 2.85 Å [cuboctahedron]", "Al": "8 Rh at 2.62 Å and 4 V at 2.85 Å [cuboctahedron]"}, "lowest_mixture_of_other_formulas": [{"formula": "RhAl", "space_group": "Pm-3m", "share_of_atoms": 0.5, "formation_energy_eV_per_atom": -1.167, "structure_is_from": "the Materials Project"}, {"formula": "VRh", "space_group": "Cmmm", "share_of_atoms": 0.5, "formation_energy_eV_per_atom": -0.442, "structure_is_from": "the Materials Project"}], "energy_above_that_mixture_meV_per_atom": 46}, "notes_on_the_results": {"notes": ["Another structure of this formula, one built by analogy with a form of Rh₂MnAl, in space group Fm-3m, lies 19 meV per atom above the crystal."]}, "run_times": {"relaxation_and_ground_state": ["The learned potential PET-OMat, first guess at the structure, which DFT may not use (4 atoms): 10 s on 4 vCPUs (AMD EPYC).", "r²SCAN single point, 9 runs: from 6 s (4 atoms, 800 k-points, light settings) to 47 s (16 atoms, 200 k-points, spin-polarised, light settings) on 4 vCPUs (Intel Xeon), summing to 2.7 min.", "r²SCAN single point, 5 runs (spin-polarised): from 9 s (16 atoms, 216 k-points, light settings) to 66 s (16 atoms, 1,152 k-points) on 16 vCPUs (Intel Xeon), summing to 2.6 min.", "r²SCAN relaxation (4 atoms, 9×9×9 k-mesh, spin-polarised, 5 steps): 15 s on 4 vCPUs (Intel Xeon).", "r²SCAN relaxation, 4 runs (spin-polarised, 5 steps): from 21 s (4 atoms, 4,608 k-points) to 98 s (16 atoms, 1,152 k-points) on 16 vCPUs (Intel Xeon), summing to 3.8 min.", "r²SCAN single point with band energies (4 atoms, 4,608 k-points, bands at 349 k-points, spin-polarised): 16 s on 16 vCPUs (Intel Xeon).", "Together these used 2.0 vCPU-hours."]}}